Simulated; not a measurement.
{"formula": "Mg3TiNi2", "space_group": "Fd-3m", "property": "optical response and colour of a metal", "method": {"name": "r²SCAN", "program": "dft", "known_error": "In our tests on 21 metals, its reflectance near 633 nm missed the measured one by 4 percentage points in the median, but by 19 to 28 in copper, TiN and AuAl₂, and in an earlier test by 38 in VN."}, "notes": ["The spectrum is that of independent particles, without local fields or spin–orbit coupling. The free electrons' damping isn't calculated, but taken as 0.1 eV. The transitions between bands are smeared by 0.1 eV, and their lifetimes, which would smooth peaks and dips, are left out.", "A reflectance is a flat surface's at normal incidence, and the colour is that of its mirror reflection in daylight. They and ε are means over polarisations. The film is free-standing and has that mean ε, and the sunlight is AM1.5G. The sphere is far smaller than the wavelength, and a value for a range is a mean over photon energy.", "The lowest plasmon is taken as the first energy at which ε₁ rises through zero with an ε₂ under 2, or under 5 if that zero is sharp. The strongest peak of energy loss can lie far higher. Over 8 eV ε₁ often grazes zero, so the plasmon can be many eV wide, and another zero could have counted. Its energy hasn't been tested against measurement."], "structure": {"origin_choice": 2, "cell": {"a": 11.562}, "sites": [["Mg", "48f", 0.4325, 0.125, 0.125], ["Ti", "16c", 0, 0, 0], ["Ni", "32e", 0.2043, 0.2043, 0.2043]], "relaxed_in": "r²SCAN", "starting_structure": "a calculated one from the Materials Project"}, "values": {"unscreened_plasma_energy_of_free_electrons_eV": 2.67, "lowest_plasmon_eV": 12.99, "interband_onset_eV": null, "reflectance_percent": {"450 nm": 64, "550 nm": 62, "633 nm": 57, "650 nm": 57}, "permittivity_at_633_nm": {"ε1": 3.0, "ε2": 27}, "interband_ε2": {"0.5 eV": 50, "0.75 eV": 36, "1 eV": 28, "1.25 eV": 36, "1.5 eV": 31, "2 eV": 28, "3 eV": 14, "5 eV": 6.5}, "colour_CIELAB": {"L*": 82, "a*": -3, "b*": -3, "C*": 5}, "sunlight_absorbed_by_an_opaque_piece_percent": 40, "daylight_through_a_10_nm_film_percent": 14, "absorption_of_a_small_sphere_in_water_um2_per_um3": {"400 to 700 nm": 11, "700 to 1350 nm": 3.9}, "mean_interband_ε2_from_800_to_2500_nm": 35}, "ground_state": {"method": "r²SCAN", "program": "dft", "energy_above_hull_meV_per_atom": 0, "magnetic_order": "none"}, "notes_on_the_results": {"notes": ["The mean ε₁ first rises through zero at 0.51 eV, but with an ε₂ of 55 that is too damped to count as a plasmon. The lowest zero that is sharp, or has little loss, is the plasmon at 12.99 eV.", "Up to 8 eV, the mean ε₂ of the transitions between bands has a local peak of 37 at 1.3 eV. It is already over 1 at 0.3 eV, the lowest energy that is looked at, so no onset is given. A clear window, in which it stays under 1 just above the plasmon, is looked for only where the plasmon lies under 5 eV.", "The absorption of a small sphere of it in water has no strong, clear peak between 0.5 and 5 eV, but rises to 81 μm² per μm³ by 5 eV. The sphere's plasmon needs ε₁ near −3.5 and a small ε₂."]}, "run_times": {"this_property": ["r²SCAN single point with independent-particle optics (24 atoms, 6×6×6 k-mesh, 176 empty bands): 29 min on 4 vCPUs (AMD EPYC)."]}}